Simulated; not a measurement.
{"formula": "GaPBr", "space_group": "R-3m", "property": "spin–orbit splittings at the band edges", "method": {"name": "r²SCAN with spin–orbit coupling", "program": "dft", "known_error": "In our tests on 11 semiconductors with no atom heavier than tellurium, r²SCAN's split-off energies were typically 5% under the measured ones (in Carrier and Wei, arXiv:cond-mat/0403409), while its gaps are usually too narrow, and its spin splittings have had only one test against measurement (Sakano et al., arXiv:1205.3005)."}, "notes": ["The bands, and so the gap, were made self-consistent with spin–orbit coupling, with no atom moved.", "The crystal has an inversion, which with time reversal keeps every level twofold, so no band's spins are split.", "Coordinates of k are in the reciprocal axes of the conventional cell."], "caution": "The crystal's structure or ground state is in some doubt; see the notes after the results.", "structure": {"cell": {"a": 3.898, "c": 33.94}, "sites": [["Ga", "6c", 0, 0, 0.2225], ["P", "6c", 0, 0, 0.4676], ["Br", "6c", 0, 0, 0.2894]], "relaxed_in": "r²SCAN+rVV10", "starting_structure": "a calculated one from the Alexandria database"}, "values": {"r²SCAN_gap_without_the_coupling_eV": 1.04, "r²SCAN_gap_with_the_coupling_eV": 0.95, "valence_top_at": "zone-boundary point k = (0, 0, 1.5)", "conduction_bottom_at": "Γ", "valence_spin_splitting_meV": 0, "valence_spin_splitting_coefficient_α_eV_Å": 0, "conduction_spin_splitting_meV": 0, "conduction_spin_splitting_coefficient_α_eV_Å": 0}, "ground_state": {"method": "r²SCAN+rVV10", "program": "dft", "energy_above_hull_meV_per_atom": 27, "magnetic_order": "none"}, "notes_on_the_results": {"notes": ["Without the coupling, neither edge is a threefold level that lies clear of the other bands, so no split-off energy is given.", "The remaining notes are on the crystal's structure and ground state.", "The crystal's relaxation began in space group C2/m with 6 atoms in the primitive cell, and ended within 0.03 Å of the higher symmetry of space group R-3m.", "At its size, the gap in r²SCAN+rVV10 is typically 20 to 40% too narrow, by our tests, and can be under half the real one."]}, "run_times": {"this_property": ["r²SCAN single point, 2 runs (6 atoms): 6 s (72 k-points) and 9 s (288 k-points) on 4 vCPUs (Intel Xeon).", "r²SCAN single point with band energies, 2 runs (6 atoms, 72 k-points): 8 s (bands at 22 k-points) and 14 s (bands at 137 k-points) on 4 vCPUs (Intel Xeon).", "r²SCAN+SOC single point with band energies (6 atoms, 72 k-points, with a search for the band edges over many further k-points): 4 s on 16 vCPUs (AMD EPYC).", "Together these used 3.5 vCPU-minutes."]}}